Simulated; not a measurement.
{"formula": "La8IrPt2", "space_group": "C2/m", "property": "magnetic ground state among collinear orders", "method": {"name": "r²SCAN", "program": "dft", "known_error": "On metals with no moment on V to Ni or in an f shell in our tests, it told rightly whether a magnet has a net moment or is an antiferromagnet in 4 of 7, gave moments to 7 of 18 that have no magnetic order, and made weak magnets' moments several times too large. Its competing phases and elements may have used any of our builds. Put on one zero, their energies agreed within 0.13 meV per atom in nine of ten, but about one magnetic run in fifty ended in another state."}, "notes": ["The moments are spins alone, and a site's is that within a sphere whose radius is about 0.4 of its atom's shortest bond.", "A label such as La1 counts that element's sites, in the structure's order.", "The values with spin–orbit coupling rest on a further run, with no atom moved and the spins started along c. All the others leave it out.", "The polarisation is averaged over about 0.1 eV."], "caution": "Some of these results are doubtful; see the notes after them.", "structure": {"cell": {"a": 19.255, "b": 4.06, "c": 9.309, "beta": 93.82}, "sites": [["La", "4i", 0.0953, 0, 0.5348], ["La", "4i", 0.1534, 0, 0.9721], ["La", "4i", 0.2746, 0, 0.6657], ["La", "4i", 0.4921, 0, 0.7918], ["Ir", "2a", 0, 0, 0], ["Pt", "4i", 0.3344, 0, 0.264]], "relaxed_in": "r²SCAN", "starting_structure": "a calculated one from the Alexandria database"}, "values": {"magnetic_order": "ferromagnetic", "kind_of_order_is_decided_in_this_method": false, "net_moment_μB_per_formula_unit": 1.03, "magnetisation_T": 0.033, "site_moments_μB": {"La1": 0.09, "La2": 0.05, "La3": -0.07, "La4": 0.07}, "spin_polarisation_at_fermi_level_percent": 9, "with_spin_orbit": {"net_spin_moment_μB_per_formula_unit": 1.08}, "without_it_on_the_same_k_points": {"net_spin_moment_μB_per_formula_unit": 1.14}, "list_of_orders": [{"order": "parallel spins", "energy_meV_per_magnetic_atom": -4.4}, {"order": "no moments", "energy_meV_per_magnetic_atom": 0}]}, "ground_state": {"method": "r²SCAN", "program": "dft", "energy_above_hull_meV_per_atom": 42}, "notes_on_the_results": {"notes": ["By their coarse meshes of k-points, the list's energies can be several meV off.", "The magnetic order is undecided, since a rougher run with opposed spins, which are slight within the atomic spheres, ended near or below parallel spins and wasn't followed up. The values are for the lowest of the other states. DFT often gives a metal weak moments that the real one lacks, so this one's may not be real.", "No state is clearly lower than this one, of those found from 11 collinear starts. The list's distances and energies, per La, are from rougher runs with fewer k-points, on the structure relaxed from parallel spins. With the two compared states relaxed and with the full k-points, the best other state lies 7.6 meV per La higher. One rougher run, whose opposed spins are slight within the atomic spheres, ended 1.5 meV per La above parallel spins, and isn't counted among the other states. So parallel spins may lead by less or not at all."]}}